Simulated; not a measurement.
{"formula": "LiGdSi2", "space_group": "Pnma", "property": "relaxed structure and formation energy", "method": {"name": "r²SCAN", "program": "dft", "known_error": "On alloys and other crystals with few anions or none in our tests, it missed measured formation enthalpies by 0.05 eV per atom and volumes by 1.5% on average. Its competing phases and elements may have used any of our builds. Put on one zero, their energies agreed within 0.13 meV per atom in nine of ten, but about one magnetic run in fifty ended in another state."}, "notes": ["A learned potential took the relaxation's first steps, and DFT finished it. No distortion of lower symmetry was looked for, except any that an order of spins or orbitals brings, so the crystal may be unstable against one.", "The hull is built from a list of measured and predicted phases of these elements, in the same method. Most of those were relaxed by a learned potential and then loosely by DFT, which in a few left the potential's cell as it was.", "The states at the Fermi level are averaged over about 0.1 eV.", "A label such as Si1 counts that element's sites, in the structure's order.", "The formation energy is relative to bcc Li, ferromagnetic hcp Gd and diamond Si.", "Our list of phases has no other structure of this formula, so none was compared.", "r²SCAN can choose the wrong magnetic order in a metal."], "caution": "Some of these results are doubtful; see the notes after them.", "structure": {"cell": {"a": 7.708, "b": 3.794, "c": 10.316}, "sites": [["Li", "4c", 0.0086, 0.25, 0.1079], ["Gd", "4c", 0.3626, 0.25, 0.8639], ["Si", "4c", 0.2658, 0.25, 0.5687], ["Si", "4c", 0.3417, 0.25, 0.179]], "relaxed_in": "r²SCAN", "before_relaxation": {"source": "a guess, made by putting other elements into another crystal's structure, and relaxing or resizing it with learned potentials", "space_group": "Pnma", "cell": {"a": 7.676, "b": 3.817, "c": 10.32}, "sites": [["Li", "4c", 0.0073, 0.25, 0.1081], ["Gd", "4c", 0.3632, 0.25, 0.8636], ["Si", "4c", 0.2679, 0.25, 0.5693], ["Si", "4c", 0.3408, 0.25, 0.1783]]}}, "values": {"formation_energy_eV_per_atom": -0.607, "energy_above_hull_meV_per_atom": 0, "cohesive_energy_eV_per_atom": 4.34, "band_gap_eV": 0.0, "states_at_fermi_level_per_eV_per_atom": 0.29, "unenhanced_sommerfeld_coefficient_mJ_per_K2_per_mol_of_atoms": 0.68, "density_g_per_cm3": 4.85, "volume_Å3_per_atom": 18.85, "magnetic_order": "ferromagnetic", "kind_of_order_is_decided_in_this_method": false, "net_moment_μB_per_formula_unit": 7.28, "dimensions_of_bonding": 3, "is_polar": false, "nearest_neighbours_Å": {"Si–Si": 2.36, "Li–Si": 2.55, "Gd–Si": 3.0}, "neighbours": {"Li": "5 Si (1 at 2.55, 3 at 2.61 and 1 at 2.67 Å), 2 Li at 2.93 Å and 4 Gd (2 at 3.40 and 2 at 3.44 Å)", "Gd": "9 Si at 3.00 to 3.25 Å, 5 Li (2 at 3.40, 2 at 3.44 and 1 at 3.71 Å) and 2 Gd at 3.79 Å", "Si1": "2 Si at 2.36 Å (107° apart), 3 Li at 2.61 Å and 4 Gd (2 at 3.01, 1 at 3.14 and 1 at 3.18 Å)", "Si2": "2 Si at 2.36 Å, 2 Li at 2.55 and 2.67 Å and 5 Gd (2 at 3.00, 2 at 3.12 and 1 at 3.25 Å)"}, "lowest_mixture_of_other_formulas": [{"formula": "Gd10Si17", "space_group": "Imm2", "share_of_atoms": 0.431, "formation_energy_eV_per_atom": -0.691, "structure_is_by_analogy": true}, {"formula": "Li2Gd2Si3", "space_group": "Cmcm", "share_of_atoms": 0.317, "formation_energy_eV_per_atom": -0.636, "structure_is_by_analogy": true}, {"formula": "Li12Si7", "space_group": "Pnma", "share_of_atoms": 0.253, "formation_energy_eV_per_atom": -0.26, "structure_is_from": "the Materials Project"}], "energy_above_that_mixture_meV_per_atom": -42}, "notes_on_the_results": {"notes": ["The relaxed crystal is itself among the listed phases, one built by analogy with a form of LiCeSi₂.", "The magnetic order is undecided, since the lowest states are too close to rank with confidence.", "Its electrons could fill whole bands, but these overlap the next by at least 1.01 eV."]}, "run_times": {"relaxation_and_ground_state": ["The learned potential PET-OMat, first guess at the structure, which DFT may not use (16 atoms): 9 s on 4 vCPUs (AMD EPYC).", "r²SCAN single point (16 atoms, 36 k-points, spin-polarised): 28 s on 4 vCPUs (Intel Xeon).", "r²SCAN single point, 16 runs (spin-polarised): from 8 s (16 atoms, 120 k-points, light settings) to 50 s (32 atoms, 168 k-points) on 16 vCPUs (Intel Xeon), summing to 5.2 min.", "r²SCAN relaxation, 2 runs (spin-polarised): 38 s (16 atoms, 120 k-points, 6 steps) and 3.7 min (32 atoms, 168 k-points, 5 steps) on 16 vCPUs (Intel Xeon).", "r²SCAN single point with band energies (16 atoms, 336 k-points, bands at 162 k-points, spin-polarised): 43 s on 16 vCPUs (Intel Xeon).", "Together these used 2.8 vCPU-hours."]}}